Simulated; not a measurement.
{"formula": "C17H18N2S2", "space_group": "P-1", "property": "electric field gradients and quadrupole couplings", "method": {"name": "r²SCAN+rVV10", "program": "dft", "known_error": "In our tests on 74 crystals, 83 quadrupole couplings of various elements lay typically 10% from the measured ones, and within 25% four times in five, though small ones can be far off."}, "notes": ["The gradients are for atoms at rest. Vzz is the tensor's principal value of largest size. A coupling is the size of eQVzz/h, for the isotope's tabulated quadrupole moment Q (Stone, IAEA, INDC(NDS)-0833, 2021). A site's number counts its element's sites in the structure's order.", "Our tests had no ²H, and no ¹⁴N in a molecule. Where water or a CH₃, NH₃ or NH₄ group turns, a measured coupling is an average, and can be far smaller.", "The remaining notes are on the crystal's structure and ground state.", "In a crystal of molecules, the gap in r²SCAN+rVV10 was typically 35 to 45% narrower than by G₀W₀ in our tests."], "caution": "Some of these results are doubtful; see the notes after them.", "values": {"sites": {"C1": {"Vzz_1e21_V_per_m2": -2.67, "asymmetry": 0.22}, "C2": {"Vzz_1e21_V_per_m2": 2.25, "asymmetry": 0.35}, "C3": {"Vzz_1e21_V_per_m2": -2.46, "asymmetry": 0.22}, "C4": {"Vzz_1e21_V_per_m2": 2.59, "asymmetry": 0.07}, "C5": {"Vzz_1e21_V_per_m2": -2.08, "asymmetry": 0.64}, "C6": {"Vzz_1e21_V_per_m2": 2.08, "asymmetry": 0.81}, "C7": {"Vzz_1e21_V_per_m2": 3.04, "asymmetry": 0.18}, "C8": {"Vzz_1e21_V_per_m2": 2.93, "asymmetry": 0.13}, "C9": {"Vzz_1e21_V_per_m2": 3.05, "asymmetry": 0.08}, "C10": {"Vzz_1e21_V_per_m2": 2.84, "asymmetry": 0.33}, "C11": {"Vzz_1e21_V_per_m2": 2.51, "asymmetry": 0.12}, "C12": {"Vzz_1e21_V_per_m2": 2.62, "asymmetry": 0.18}, "C13": {"Vzz_1e21_V_per_m2": 0.67, "asymmetry": 0.08}, "C14": {"Vzz_1e21_V_per_m2": 3.03, "asymmetry": 0.09}, "C15": {"Vzz_1e21_V_per_m2": -2.92, "asymmetry": 0.92}, "C16": {"Vzz_1e21_V_per_m2": 3.12, "asymmetry": 0.12}, "C17": {"Vzz_1e21_V_per_m2": 1.22, "asymmetry": 0.04}, "H1": {"Vzz_1e21_V_per_m2": 2.95, "asymmetry": 0.07, "isotope": "2H", "quadrupole_coupling_size_MHz": 0.204, "highest_NQR_line_MHz": 0.156}, "H2": {"Vzz_1e21_V_per_m2": 2.9, "asymmetry": 0.06, "isotope": "2H", "quadrupole_coupling_size_MHz": 0.201, "highest_NQR_line_MHz": 0.153}, "H3": {"Vzz_1e21_V_per_m2": 2.85, "asymmetry": 0.06, "isotope": "2H", "quadrupole_coupling_size_MHz": 0.197, "highest_NQR_line_MHz": 0.151}, "H4": {"Vzz_1e21_V_per_m2": 2.8, "asymmetry": 0.04, "isotope": "2H", "quadrupole_coupling_size_MHz": 0.194, "highest_NQR_line_MHz": 0.147}, "H5": {"Vzz_1e21_V_per_m2": 2.78, "asymmetry": 0.03, "isotope": "2H", "quadrupole_coupling_size_MHz": 0.192, "highest_NQR_line_MHz": 0.145}, "H6": {"Vzz_1e21_V_per_m2": 2.84, "asymmetry": 0.06, "isotope": "2H", "quadrupole_coupling_size_MHz": 0.196, "highest_NQR_line_MHz": 0.15}, "H7": {"Vzz_1e21_V_per_m2": 2.53, "asymmetry": 0.04, "isotope": "2H", "quadrupole_coupling_size_MHz": 0.175, "highest_NQR_line_MHz": 0.133}, "H8": {"Vzz_1e21_V_per_m2": 2.71, "asymmetry": 0.04, "isotope": "2H", "quadrupole_coupling_size_MHz": 0.188, "highest_NQR_line_MHz": 0.143}, "H9": {"Vzz_1e21_V_per_m2": 2.87, "asymmetry": 0.06, "isotope": "2H", "quadrupole_coupling_size_MHz": 0.198, "highest_NQR_line_MHz": 0.152}, "H10": {"Vzz_1e21_V_per_m2": 2.84, "asymmetry": 0.04, "isotope": "2H", "quadrupole_coupling_size_MHz": 0.196, "highest_NQR_line_MHz": 0.149}, "H11": {"Vzz_1e21_V_per_m2": 2.8, "asymmetry": 0.03, "isotope": "2H", "quadrupole_coupling_size_MHz": 0.193, "highest_NQR_line_MHz": 0.146}, "H12": {"Vzz_1e21_V_per_m2": 2.86, "asymmetry": 0.06, "isotope": "2H", "quadrupole_coupling_size_MHz": 0.197, "highest_NQR_line_MHz": 0.151}, "H13": {"Vzz_1e21_V_per_m2": 2.9, "asymmetry": 0.07, "isotope": "2H", "quadrupole_coupling_size_MHz": 0.2, "highest_NQR_line_MHz": 0.154}, "H14": {"Vzz_1e21_V_per_m2": 2.68, "asymmetry": 0.07, "isotope": "2H", "quadrupole_coupling_size_MHz": 0.185, "highest_NQR_line_MHz": 0.142}, "H15": {"Vzz_1e21_V_per_m2": 2.87, "asymmetry": 0.05, "isotope": "2H", "quadrupole_coupling_size_MHz": 0.198, "highest_NQR_line_MHz": 0.151}, "H16": {"Vzz_1e21_V_per_m2": 2.83, "asymmetry": 0.06, "isotope": "2H", "quadrupole_coupling_size_MHz": 0.196, "highest_NQR_line_MHz": 0.15}, "H17": {"Vzz_1e21_V_per_m2": 2.77, "asymmetry": 0.03, "isotope": "2H", "quadrupole_coupling_size_MHz": 0.191, "highest_NQR_line_MHz": 0.145}, "H18": {"Vzz_1e21_V_per_m2": 2.78, "asymmetry": 0.05, "isotope": "2H", "quadrupole_coupling_size_MHz": 0.192, "highest_NQR_line_MHz": 0.146}, "N1": {"Vzz_1e21_V_per_m2": -7.43, "asymmetry": 0.19, "Vzz_axis": "at 52° to its shortest bond (to C)", "isotope": "14N", "quadrupole_coupling_size_MHz": 3.67, "highest_NQR_line_MHz": 2.93}, "N2": {"Vzz_1e21_V_per_m2": -6.94, "asymmetry": 0.07, "Vzz_axis": "at 83° to its shortest bond (to C)", "isotope": "14N", "quadrupole_coupling_size_MHz": 3.43, "highest_NQR_line_MHz": 2.63}, "S1": {"Vzz_1e21_V_per_m2": -26.5, "asymmetry": 0.79, "isotope": "33S", "quadrupole_coupling_size_MHz": 44.5, "highest_NQR_line_MHz": 24.4}, "S2": {"Vzz_1e21_V_per_m2": -26.9, "asymmetry": 0.64, "isotope": "33S", "quadrupole_coupling_size_MHz": 45.1, "highest_NQR_line_MHz": 24.0}}}, "structure": {"cell": {"a": 8.078, "b": 9.689, "c": 10.031, "alpha": 85.46, "beta": 78.06, "gamma": 83.04}, "sites": [["C", "2i", 0.0195, 0.1726, 0.2383], ["C", "2i", 0.0304, 0.1481, 0.3748], ["C", "2i", 0.0577, 0.2026, 0.0128], ["C", "2i", 0.1018, 0.79, 0.5299], ["C", "2i", 0.1166, 0.7407, 0.8026], ["C", "2i", 0.1398, 0.1984, 0.8683], ["C", "2i", 0.1503, 0.3241, 0.7896], ["C", "2i", 0.2069, 0.0737, 0.8075], ["C", "2i", 0.229, 0.3243, 0.6528], ["C", "2i", 0.2492, 0.4606, 0.1451], ["C", "2i", 0.2418, 0.7087, 0.5688], ["C", "2i", 0.2509, 0.6827, 0.7053], ["C", "2i", 0.2806, 0.5081, 0.277], ["C", "2i", 0.2852, 0.0744, 0.6702], ["C", "2i", 0.2994, 0.0646, 0.1058], ["C", "2i", 0.2975, 0.1996, 0.5929], ["C", "2i", 0.3082, 0.9202, 0.1766], ["H", "2i", 0.1367, 0.0863, 0.4077], ["H", "2i", 0.094, 0.804, 0.4231], ["H", "2i", 0.1, 0.4209, 0.8375], ["H", "2i", 0.1363, 0.4054, 0.1624], ["H", "2i", 0.1672, 0.5703, 0.3292], ["H", "2i", 0.198, 0.9756, 0.867], ["H", "2i", 0.2316, 0.5481, 0.0717], ["H", "2i", 0.2275, 0.8564, 0.138], ["H", "2i", 0.2368, 0.4225, 0.5932], ["H", "2i", 0.2675, 0.9236, 0.2869], ["H", "2i", 0.3082, 0.4188, 0.3457], ["H", "2i", 0.3355, 0.9763, 0.6245], ["H", "2i", 0.3433, 0.6642, 0.4906], ["H", "2i", 0.3511, 0.0577, -0.0028], ["H", "2i", 0.356, 0.6173, 0.7373], ["H", "2i", 0.3591, 0.2003, 0.4859], ["H", "2i", 0.3875, 0.5711, 0.2575], ["H", "2i", 0.4385, 0.8698, 0.1555], ["N", "2i", 0.0889, 0.7241, 0.943], ["N", "2i", 0.1283, 0.1338, 0.1181], ["S", "2i", 0.4281, 0.35, 0.0527], ["S", "2i", 0.4392, 0.1701, 0.1712]], "relaxed_in": "r²SCAN+rVV10", "starting_structure": "a measured one from the Crystallography Open Database"}, "ground_state": {"method": "r²SCAN+rVV10", "program": "dft", "energy_above_hull_meV_per_atom": 151, "magnetic_order": "none"}, "notes_on_the_results": {"notes": ["By Löwdin's projections, N1's p orbital along the axis of Vzz holds 1.57 electrons, and the two across it 1.18 each on average; N2's p orbital along the axis of Vzz holds 1.52 electrons, and the two across it 1.18 each on average. These counts move charge from anions to cations, so they compare only between sites with like neighbours, and to about 0.03 electron. In our tests such counts followed large changes of a gradient, but not always those of about 10%.", "Where the asymmetry is near 1, Vzz's sign and axis say little."]}, "run_times": {"this_property": ["r²SCAN+rVV10 single point with electric field gradients (78 atoms, 60 k-points): 23 s on 16 vCPUs (AMD EPYC).", "r²SCAN+rVV10 single point (78 atoms, 60 k-points): 38 s on 16 vCPUs (AMD EPYC).", "Together these used 16 vCPU-minutes."]}}